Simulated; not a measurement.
{"formula": "NaCuO2", "space_group": "C2/m", "property": "electronic permittivity and Born charges", "method": {"name": "HSE06 perturbation theory, with the ions held, on the structure from r²SCAN", "program": "dft", "known_error": "In our tests of HSE06 on 19 crystals without moments, the electronic permittivity was typically 2% from the measured one, and at worst 35% too low."}, "notes": ["The indices and the reflectance, at normal incidence, hold well below the gap and above the vibrations, and the polarisability is by Clausius and Mossotti's relation. A single permittivity is a mean over directions, and the single index and the reflectance follow from the mean electronic permittivity. The principal indices are listed lowest first, and the birefringence is their spread.", "Tensors have x along a and y in the plane of a and b, and a Born tensor is that of the atom at its site's listed position, with a row for each direction of the field.", "The structure's stability wasn't tested in HSE06.", "The remaining notes are on the crystal's structure and ground state.", "In our tests on oxides and fluorides of Cu or Ag that is beyond divalent, the gap in r²SCAN was typically 45 to 65% narrower than HSE06's, which may itself be too wide."], "caution": "Some of these results are doubtful; see the notes after them.", "structure": {"cell": {"a": 6.387, "b": 2.729, "c": 6.167, "beta": 122.13}, "sites": [["Na", "2a", 0, 0, 0], ["Cu", "2d", 0, 0.5, 0.5], ["O", "4i", 0.1589, 0, 0.727]], "relaxed_in": "r²SCAN", "starting_structure": "a measured one from the Crystallography Open Database"}, "values": {"electronic_permittivity": 4.56, "refractive_index": 2.14, "principal_refractive_indices": [1.598, 1.857, 2.771], "birefringence": 1.173, "reflectance_below_the_gap": 0.131, "electronic_polarisability_Å3_per_formula_unit": 5.9, "electronic_permittivity_tensor": [[2.61, 0, 0.21], [0, 7.68, 0], [0.21, 0, 3.39]], "born_charges_e": [{"site": "Na", "mean": 1.2, "tensor": [[1.08, 0, 0.1], [0, 0.99, 0], [0.09, 0, 1.53]]}, {"site": "Cu", "mean": 2.12, "tensor": [[0.97, 0, 0.01], [0, 4.65, 0], [0.13, 0, 0.74]]}, {"site": "O", "mean": -1.66, "tensor": [[-1.02, 0, -0.06], [0, -2.82, 0], [-0.11, 0, -1.14]]}]}, "ground_state": {"method": "r²SCAN", "program": "dft", "energy_above_hull_meV_per_atom": 0, "magnetic_order": "none"}, "notes_on_the_results": {"notes": ["Where the gap without exact exchange is narrow or closed, as it is here, HSE06's electronic permittivity can be far off."]}, "run_times": {"this_property": ["HSE06 single point (4 atoms, 192 k-points): 5 s on 16 vCPUs (AMD EPYC).", "HSE06 DFPT permittivity and Born charges with their ground state (4 atoms, 192 k-points, further k-points of its own for the field's response): 17 s on 16 vCPUs (AMD EPYC).", "Together these used 5.9 vCPU-minutes."]}}